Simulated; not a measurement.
{"formula": "GaPOS3", "space_group": "P1", "property": "Pockels effect", "method": {"name": "r²SCAN perturbation theory for χ⁽²⁾, the Raman tensors, the Born charges and the vibrations at Γ, in a clamped cell at 0 K and at low optical frequency", "program": "The DFT code, with our own scripts for combining those by Veithen, Gonze and Ghosez's formula", "known_error": "In our tests on ten bulk crystals with gaps over 1.5 eV in r²SCAN, a main entry was typically 16% from the measured one and 0.6 to 1.3 times it, but three or four times off against films of AlN and GaN, and other entries were rougher."}, "notes": ["r is in Voigt's notation, with x along a and y in the plane of a and b. Symmetry gives the entries that aren't listed, and all change sign in the inverted crystal.", "Each largest value is over all polarisations of the light and directions of the field. The field's sense, which isn't given, is the one that makes r positive, and its parts' signs follow that.", "A field E changes the refractive index n by −n³rE/2.", "The electrons' and the ions' parts are given for the six largest entries only.", "The remaining notes are on the crystal's structure and ground state.", "The gap in r²SCAN is typically 20 to 30% too narrow, by our tests."], "structure": {"cell": {"a": 5.267, "b": 5.681, "c": 5.624, "alpha": 119.63, "beta": 115.01, "gamma": 91.4}, "sites": [["Ga", "1a", 0, 0, 0], ["P", "1a", 0.7671, 0.2409, 0.4839], ["O", "1a", 0.8597, 0.0136, 0.2656], ["S", "1a", 0.1234, 0.5986, 0.7836], ["S", "1a", 0.4222, 0.3528, 0.2632], ["S", "1a", 0.6344, 0.1056, 0.7001]], "relaxed_in": "r²SCAN", "starting_structure": "a calculated one from the Open Quantum Materials Database"}, "values": {"largest_r_pm_per_V": 6.24, "largest_n3r_pm_per_V": 62.3, "largest_n3r_over_the_permittivity_along_the_field_pm_per_V": 7.89, "of_the_largest_r": {"light_polarised": "at θ = 54° from z and φ = −162° from x", "field": "at θ = 64° from z and φ = −132° from x", "electrons_part_pm_per_V": 3.82, "ions_part_pm_per_V": 2.42, "clamped_permittivity_along_the_field": 6.64, "vibrations_that_give_most": [{"frequency_cm-1": 94, "part_pm_per_V": 2.72, "kinetic_energy": "87% on S"}]}, "of_the_largest_n3r": {"light_polarised": "at θ = 55° from z and φ = −57° from x", "field": "at θ = 52° from z and φ = −63° from x", "refractive_index": 2.205, "r_pm_per_V": 5.81, "electrons_part_pm_per_V": 4.86, "ions_part_pm_per_V": 0.95, "vibrations_that_give_most": [{"frequency_cm-1": 159, "part_pm_per_V": 1.25, "kinetic_energy": "63% on S and 35% on Ga"}, {"frequency_cm-1": 196, "part_pm_per_V": -0.89, "kinetic_energy": "51% on S, 25% on Ga, 13% on O and 11% on P"}]}, "of_the_largest_n3r_over_the_permittivity": {"light_polarised": "at θ = 53° from z and φ = −58° from x", "field": "at θ = 64° from z and φ = −60° from x", "refractive_index": 2.207, "r_pm_per_V": 5.67, "electrons_part_pm_per_V": 4.81, "ions_part_pm_per_V": 0.86, "clamped_permittivity_along_the_field": 7.72, "vibrations_that_give_most": [{"frequency_cm-1": 159, "part_pm_per_V": 1.0, "kinetic_energy": "63% on S and 35% on Ga"}, {"frequency_cm-1": 196, "part_pm_per_V": -0.88, "kinetic_energy": "51% on S, 25% on Ga, 13% on O and 11% on P"}]}, "r_pm_per_V": {"r52": -3.95, "r41": -2.93, "r63": -2.93, "r22": -2.31, "r51": -1.62, "r23": 1.46, "r12": 1.42, "r13": -1.4, "r11": 1.39, "r31": 1.24, "r43": -1.22, "r53": 1.17, "r62": 0.87, "r32": -0.68, "r42": 0.63, "r33": -0.51, "r61": 0.36, "r21": 0.26}, "electrons_parts_pm_per_V": {"r52": -2.48, "r41": -2.27, "r63": -2.32, "r22": -1.94, "r51": -1.18, "r23": 1.12}, "ions_parts_pm_per_V": {"r52": -1.47, "r41": -0.66, "r63": -0.61, "r22": -0.37, "r51": -0.44, "r23": 0.34}, "refractive_indices_for_light_polarised": {"at θ = 52° from z and φ = 171° from x": 1.941, "at θ = 71° from z and φ = 65° from x": 2.14, "at θ = 44° from z and φ = −45° from x": 2.211}}, "ground_state": {"method": "r²SCAN", "program": "dft", "energy_above_hull_meV_per_atom": 61, "magnetic_order": "none"}, "notes_on_the_results": {"notes": ["The electrons' response keeps r²SCAN's own gap, which is about 3.5 eV on its k-mesh, though a mesh can miss the band edges. The cell is clamped, as above its acoustic resonances, so the part that a piezoelectric strain adds is left out."]}, "run_times": {"this_property": ["r²SCAN DFPT Raman tensors and χ⁽²⁾ with their ground state (6 atoms, 3×3×3 k-mesh, 150-point k-mesh for the density and further k-points of its own for the field's response): 34 s on 16 vCPUs (Intel Xeon).", "r²SCAN DFPT Γ-point phonons, permittivity and Born charges with their ground state (6 atoms, 80 k-points, further k-points of its own for the field's response): 13 s on 16 vCPUs (AMD EPYC).", "Together these used 13 vCPU-minutes."]}}